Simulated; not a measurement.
{"material": "amorphous Si₂₆As₁₄Te₄₈S₁₂", "nominal_atomic_percent": {"As": 14.0, "S": 12.0, "Si": 26.0, "Te": 48.0}, "how_its_cells_were_made": "A learned potential (a NEP) cooled 6 melts of about 100 atoms (starting temperature 1200 K) at 0.7 K/ps, under 0.3 GPa, and another, PET-MAD, annealed them. VASP, in r²SCAN+rVV10 without spin, then relaxed each glass's atoms and volume at 0 K. The melts were cooled under a load, which was chosen to bring six trial glasses near their measured densities. So fast a quench leaves more disorder than a real glass has, and the composition may really crystallise or unmix.", "cell": "Number 5 of 6. One cell's values scatter about the glass's.", "atoms_in_the_cell": {"As": 14, "S": 12, "Si": 26, "Te": 48}, "structure": {"method": "A learned potential's quench, last relaxed in r²SCAN+rVV10 by our DFT code.", "cubic_cell_side_angstrom": 14.87, "positions_angstrom": {"As": [[13.51, 14.85, 5.77], [0.67, 14.71, 2.3], [14.56, 3.85, 13.02], [14.37, 1.41, 3.91], [12.28, 7.96, 4.45], [0.77, 14.19, 9.11], [13.03, 12.25, 11.05], [7.97, 4.04, 1.89], [6.68, 9.99, 9.0], [12.66, 1.61, 9.87], [5.35, 7.94, 9.15], [13.61, 8.6, 13.48], [6.13, 5.7, 2.06], [3.64, 9.99, 1.71]], "S": [[8.55, 11.42, 3.79], [10.76, 6.01, 1.58], [12.73, 4.82, 10.01], [2.08, 11.39, 11.42], [7.35, 13.44, 6.47], [1.33, 2.86, 10.47], [5.6, 2.26, 10.59], [10.9, 3.46, 12.69], [4.06, 1.2, 13.23], [11.46, 0.09, 13.3], [14.71, 2.61, 7.3], [5.14, 12.15, 12.26]], "Si": [[5.86, 2.3, 12.72], [8.38, 11.63, 5.92], [3.8, 12.37, 10.57], [9.4, 5.49, 3.14], [11.85, 7.82, 2.06], [13.91, 7.96, 0.92], [8.94, 1.14, 10.99], [12.12, 10.37, 14.09], [14.26, 6.31, 10.08], [3.33, 11.43, 13.16], [0.58, 0.58, 7.05], [1.42, 3.49, 8.42], [11.18, 1.54, 11.72], [13.2, 13.81, 12.82], [7.57, 2.77, 9.94], [8.99, 13.86, 7.79], [14.12, 12.72, 4.89], [4.09, 0.16, 0.24], [14.53, 8.94, 4.45], [7.23, 9.75, 6.69], [7.98, 7.54, 6.36], [0.05, 1.12, 10.5], [12.54, 4.75, 12.18], [5.62, 4.51, 13.5], [6.45, 11.28, 3.37], [6.47, 6.66, 10.8]], "Te": [[0.42, 0.31, 12.84], [7.4, 2.43, 7.43], [10.82, 11.19, 12.08], [12.25, 1.34, 2.31], [0.08, 9.95, 2.17], [5.21, 9.98, 5.16], [13.02, 5.44, 4.57], [1.84, 7.7, 5.08], [13.61, 4.11, 0.59], [10.71, 14.4, 3.68], [10.57, 8.45, 9.57], [1.19, 5.99, 8.31], [5.79, 6.36, 7.05], [0.6, 6.0, 1.36], [8.03, 1.24, 13.39], [3.61, 2.97, 7.33], [2.77, 0.7, 5.82], [7.8, 5.77, 14.11], [5.18, 4.57, 4.34], [10.55, 4.28, 5.03], [10.47, 9.74, 1.05], [8.42, 5.07, 10.46], [11.6, 6.93, 13.09], [3.06, 9.14, 14.16], [2.75, 1.44, 2.0], [9.89, 1.32, 7.31], [12.24, 13.98, 9.21], [3.28, 14.68, 9.72], [0.69, 6.16, 12.29], [6.21, 10.05, 1.2], [8.24, 7.62, 3.83], [4.31, 4.29, 0.76], [14.43, 10.67, 6.36], [1.61, 12.96, 4.03], [7.36, 8.11, 12.69], [8.17, 13.75, 10.18], [12.28, 12.17, 3.24], [13.74, 12.24, 14.68], [2.65, 12.93, 0.18], [7.03, 2.55, 3.84], [13.28, 8.55, 9.28], [10.14, 6.72, 7.37], [3.23, 7.49, 2.72], [4.72, 11.62, 8.41], [5.32, 13.54, 3.38], [10.57, 12.02, 7.05], [6.42, 14.43, 1.01], [4.34, 5.68, 11.7]]}}, "density": {"method": "The volume that VASP's r²SCAN+rVV10 gave after the learned potential's quench.", "known_error": "It was about 4% under the measured density in 32 chalcogenide glasses and films.", "g_per_cm3": 4.19}, "thermal_conductivity": {"method": "Calculated by the harmonic theory of Allen and Feldman, in r²SCAN+rVV10 without spin, by our plane-wave PAW DFT code. That relaxed the cell's atoms again at its volume, to 0.003 eV/Å, and found its force constants by perturbation theory, at 300 eV and Γ. They were interpolated to 4×4×4 wavevectors, with the long-ranged forces of the Born charges. A mode's diffusivity sums its couplings to the others by the heat flux, and we gave that sum's delta function a Gaussian's standard deviation of 0.45 meV, which is four spacings of the lower half of the modes. The modes have Bose–Einstein statistics, and the structure is frozen at every temperature. Anharmonicity, the long free paths of sound waves, any electrons' heat and a film's interfaces are left out.", "known_error": "It usually reads low, and it failed its check on changes. For about 35 chalcogenide glasses and films at room temperature, it gave a median of about 0.75 of the measured value, and 0.6 to 1.15 for eight in ten. Most bulk selenides read about 0.7, as did Ge₂Sb₂Te₅, the best-measured film, while one laboratory's films and two Te-rich glasses mostly read high. It followed the changes among bulk Ge–Ga–Se glasses, but among like tellurides it did worse than assuming none. Other temperatures are unchecked, and many such glasses soften or crystallise below 600 K.", "at_300_k_w_per_m_k": 0.115, "along_x_y_and_z_at_300_k_w_per_m_k": [0.0894, 0.118, 0.138], "by_temperature_w_per_m_k": {"100 K": 0.105, "150 K": 0.11, "200 K": 0.113, "250 K": 0.114, "300 K": 0.115, "400 K": 0.116, "500 K": 0.117, "600 K": 0.117}}, "dielectric_response": {"method": "Perturbation theory in r²SCAN+rVV10 by our DFT code, on one shifted k-point, with the ions' part from the harmonic modes at Γ. One soft mode can dominate that part in a cell.", "known_error": "These weren't checked against measurements, and defect levels in a quenched cell's gap can inflate them. In 99 chalcogenide cells the electronic constant was a median 6% above that of a method in VASP, and the static one 9%. In this cell, the program warned that the k-points may be too few for this response.", "electronic_dielectric_constant": 8.39, "static_dielectric_constant": 10.7, "mean_born_charges_e": {"As": 0.33, "S": -1.76, "Si": 1.96, "Te": -0.72}}, "run_times": ["r²SCAN+rVV10 relaxation, perturbation theory with a field and Allen–Feldman sums in our DFT code (100 atoms): 924 s on 16 vCPUs (AMD EPYC)."]}